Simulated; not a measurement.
{"material": "amorphous Al₀.₈Si₀.₂O₀.₉₇N₀.₄₂ on 4H-SiC", "family": "amorphous insulators on GaN and silicon carbide", "design": {"channel": "4H-SiC", "host": "Al", "guest": "Si", "share": 0.2, "nitrogen": 0.3}, "what": "one cell of amorphous Al₀.₈Si₀.₂O₀.₉₇N₀.₄₂", "formula": "Al42N22O52Si11", "method": "Quenched from the melt with the learned potential PET-MAD, which also gave the vibrations, and relaxed with its cell in r²SCAN (our DFT code). The gap with vibrations is from one snapshot, so its difference from the gap at rest is noisy. A gap is at Γ. It passes over one filled level for every 20 anions, and up to as many empty ones that are spread over fewer than ten atoms. Our DFT code is version 0.2.0, and VASP is version 6.6.1, in our patched build r10. PET-MAD gives forces in two ways, as the gradient of its energy and by a quicker direct prediction, which needn't agree with it. This cell was quenched with the gradient, and the glasses in the method's own check against measurements with the direct forces. The optical permittivity is from r²SCAN in VASP.", "check_against_measurements": {"summary": "Barriers for holes were compared with 18 photoemission values from three groups, mostly of simple oxides on GaN. A change of insulator within one group's values was 0.63 eV off, against 1.03 eV for predicting no change, but among the metal oxides alone it was hardly better than predicting no change. Barriers for electrons failed the same check (1.6 eV off, no better than no change), and oxynitrides, the interface's own dipole and the other properties are unchecked.", "properties": {"barrier for holes": {"bar": "missed, with an error in a change of 0.63 eV, where 0.5 was allowed and predicting no change gives 1.03", "least_change_taken_as_resolved": "0.65 eV"}}, "failed": {"barrier for electrons": "an error in a change of 1.63 eV, against a bar of 0.50 and 1.60 for predicting no change"}}, "known_limit": "Against 12 measured cases on GaN and SiC, ten of this method's conduction edges were within about 0.8 eV, as often high as low. MgO's was about 3 eV too low, and that of an oxide of Al and Ti 1.5 eV too high. So a change in the barrier for electrons between insulators was no better than predicting none.", "caveats": ["By our own rule, a cell is partly crystallised if its cations' strongest Bragg peak is over half a perfect crystal's. Glassy ones have 0.15 to 0.4 of it, and some lie between.", "The hybrid's gaps of these glasses can miss those of real films by about 2 eV either way. Silica's is 9.9 eV against a measured 8.9 (Afanas'ev and Stesmans, 2000), and MgO's barriers on GaN are 2.3 eV for holes and 0.1 for electrons, against a measured 1.2 and 2.8 (Supardan and colleagues, 2019)."], "quench_ps": 13.8, "partly_crystallised": false, "density_g_cm3": 2.747, "optical_permittivity_zz": 2.916, "gap_ev": {"r2scan": 3.705, "hse06": 4.585, "dielectric_dependent_pbe0": 6.156, "dielectric_dependent_pbe0_with_vibrations": 5.823}, "cations": {"Al": {"anions_around": 4.167, "median_bond_angstrom": 1.834}, "Si": {"anions_around": 4.0, "median_bond_angstrom": 1.663}}, "largest_force_left_ev_angstrom": 0.054, "structure_from_learned_potential": {"lattice_angstrom": [[11.616, 0.0, 0.0], [0.0, 11.616, 0.0], [0.0, 0.0, 11.616]], "sites_fractional": [["O", 0.2622, 0.9086, 0.2266], ["N", 0.3069, 0.4372, 0.5832], ["Si", 0.5143, 0.1143, 0.2304], ["O", 0.6753, 0.3907, 0.251], ["Al", 0.0326, 0.8961, 0.0709], ["Si", 0.0034, 0.3247, 0.4211], ["Si", 0.7444, 0.0915, 0.2284], ["Al", 0.2723, 0.1526, 0.471], ["Al", 0.4425, 0.7285, 0.4298], ["O", 0.6513, 0.2297, 0.7772], ["O", 0.3599, 0.055, 0.5397], ["O", 0.4997, 0.7507, 0.8718], ["Al", 0.5537, 0.327, 0.7158], ["Al", 0.8771, 0.8947, 0.2302], ["O", 0.1276, 0.6435, 0.8932], ["Al", 0.0359, 0.5474, 0.8163], ["O", 0.3876, 0.14, 0.1678], ["Si", 0.6097, 0.7041, 0.2115], ["N", 0.3745, 0.9098, 0.9899], ["Al", 0.024, 0.9361, 0.7869], ["N", 0.5069, 0.4387, 0.4153], ["O", 0.7472, 0.6912, 0.9541], ["O", 0.5515, 0.178, 0.3483], ["Al", 0.589, 0.518, 0.5362], ["O", 0.1433, 0.5148, 0.7033], ["O", 0.7482, 0.2241, 0.5648], ["Al", 0.1644, 0.1568, 0.7372], ["N", 0.872, 0.3369, 0.1291], ["N", 0.4513, 0.8956, 0.7057], ["O", 0.9878, 0.1879, 0.4616], ["O", 0.7506, 0.0565, 0.7268], ["Al", 0.3865, 0.1812, 0.8577], ["Al", 0.2661, 0.2154, 0.2468], ["O", 0.9823, 0.4357, 0.9086], ["O", 0.6117, 0.4485, 0.6631], ["N", 0.8664, 0.8431, 0.0837], ["Al", 0.8774, 0.537, 0.4383], ["Al", 0.1125, 0.4757, 0.2621], ["O", 0.364, 0.6925, 0.3048], ["O", 0.9559, 0.6519, 0.5111], ["N", 0.3051, 0.6558, 0.0938], ["O", 0.2424, 0.6378, 0.5155], ["Al", 0.3768, 0.969, 0.1453], ["O", 0.9317, 0.619, 0.7469], ["Al", 0.9563, 0.4596, 0.0615], ["Si", 0.766, 0.1985, 0.6986], ["N", 0.8722, 0.3847, 0.3849], ["O", 0.1043, 0.2983, 0.7654], ["Al", 0.3295, 0.4315, 0.4185], ["O", 0.4793, 0.2668, 0.5843], ["Al", 0.8337, 0.1582, 0.4623], ["O", 0.9997, 0.5632, 0.321], ["Al", 0.9661, 0.7187, 0.6473], ["O", 0.7892, 0.1986, 0.314], ["Al", 0.0247, 0.0392, 0.5447], ["Al", 0.144, 0.3722, 0.6352], ["O", 0.9156, 0.8555, 0.7071], ["O", 0.2022, 0.1038, 0.3402], ["O", 0.7286, 0.5771, 0.4756], ["O", 0.1619, 0.8735, 0.8398], ["O", 0.1124, 0.7662, 0.1115], ["N", 0.4976, 0.9731, 0.2396], ["N", 0.322, 0.6602, 0.7342], ["Al", 0.2419, 0.9676, 0.928], ["Al", 0.2421, 0.7568, 0.2236], ["N", 0.5923, 0.7612, 0.3506], ["N", 0.8888, 0.7963, 0.3468], ["Al", 0.5882, 0.9194, 0.3474], ["Al", 0.8045, 0.9391, 0.646], ["O", 0.1021, 0.4992, 0.111], ["N", 0.3322, 0.2749, 0.3857], ["N", 0.6605, 0.9273, 0.909], ["Al", 0.4585, 0.7337, 0.7088], ["Si", 0.4319, 0.9414, 0.5676], ["O", 0.022, 0.9531, 0.2228], ["Al", 0.4144, 0.7508, 0.0181], ["Al", 0.8178, 0.897, 0.4331], ["Al", 0.1439, 0.1564, 0.0108], ["N", 0.0607, 0.0536, 0.694], ["O", 0.2572, 0.5017, 0.3018], ["O", 0.9576, 0.9508, 0.9234], ["O", 0.7463, 0.8278, 0.5538], ["Si", 0.3541, 0.3083, 0.6449], ["O", 0.1159, 0.7673, 0.6469], ["O", 0.7793, 0.1201, 0.9485], ["Al", 0.0063, 0.7061, 0.3703], ["Al", 0.6582, 0.0842, 0.8625], ["O", 0.7436, 0.671, 0.1858], ["Al", 0.1442, 0.963, 0.3152], ["Al", 0.4904, 0.9261, 0.8599], ["O", 0.5497, 0.9424, 0.4922], ["N", 0.7407, 0.9714, 0.3084], ["O", 0.6347, 0.1391, 0.1552], ["Si", 0.2634, 0.5709, 0.6362], ["O", 0.094, 0.3362, 0.3169], ["N", 0.5498, 0.7611, 0.0946], ["N", 0.2437, 0.123, 0.8774], ["O", 0.1466, 0.765, 0.3541], ["N", 0.2342, 0.2281, 0.611], ["O", 0.1198, 0.942, 0.4705], ["O", 0.1892, 0.2382, 0.1222], ["O", 0.1427, 0.004, 0.0382], ["N", 0.8693, 0.0145, 0.5207], ["Al", 0.1522, 0.6343, 0.0443], ["Al", 0.3735, 0.5625, 0.2069], ["Al", 0.8108, 0.9568, 0.9745], ["O", 0.852, 0.076, 0.1402], ["Al", 0.1941, 0.7363, 0.7822], ["N", 0.4083, 0.3116, 0.7813], ["O", 0.5431, 0.5792, 0.2293], ["O", 0.8728, 0.2602, 0.7545], ["O", 0.0417, 0.3979, 0.5317], ["N", 0.526, 0.6694, 0.5624], ["O", 0.9206, 0.604, 0.064], ["O", 0.5015, 0.0871, 0.8707], ["Al", 0.6635, 0.7183, 0.4893], ["Al", 0.871, 0.1972, 0.0466], ["O", 0.0028, 0.2047, 0.9655], ["Si", 0.5491, 0.4445, 0.271], ["Al", 0.6295, 0.7782, 0.9582], ["Al", 0.1982, 0.7899, 0.507], ["Al", 0.4849, 0.2768, 0.4326], ["Al", 0.9806, 0.297, 0.8457], ["Si", 0.8221, 0.6995, 0.07], ["Si", 0.8058, 0.3402, 0.2614], ["O", 0.4355, 0.4131, 0.1964], ["O", 0.3501, 0.8366, 0.4985]]}, "structure_after_r2scan": {"lattice_angstrom": [[11.72, 0.063, 0.001], [0.063, 11.762, -0.038], [0.001, -0.038, 11.323]], "sites_fractional": [["O", 0.2635, 0.9061, 0.2291], ["N", 0.3088, 0.4348, 0.5875], ["Si", 0.514, 0.1126, 0.2247], ["O", 0.6745, 0.3927, 0.2464], ["Al", 0.0367, 0.8959, 0.0665], ["Si", 0.9998, 0.326, 0.4219], ["Si", 0.7404, 0.0945, 0.2315], ["Al", 0.2752, 0.1559, 0.4683], ["Al", 0.4446, 0.7293, 0.4305], ["O", 0.6515, 0.2296, 0.7858], ["O", 0.3523, 0.0516, 0.5385], ["O", 0.5019, 0.7472, 0.8694], ["Al", 0.5537, 0.3258, 0.7218], ["Al", 0.8799, 0.9089, 0.2264], ["O", 0.1224, 0.6456, 0.8918], ["Al", 0.0334, 0.5475, 0.816], ["O", 0.3894, 0.1399, 0.1591], ["Si", 0.6105, 0.7039, 0.2128], ["N", 0.3764, 0.9067, 0.9884], ["Al", 0.0285, 0.9375, 0.7844], ["N", 0.5074, 0.438, 0.4159], ["O", 0.7491, 0.6919, 0.9516], ["O", 0.5507, 0.1781, 0.3446], ["Al", 0.5889, 0.5193, 0.5398], ["O", 0.1439, 0.5132, 0.7057], ["O", 0.7461, 0.2249, 0.5678], ["Al", 0.1665, 0.156, 0.7349], ["N", 0.8723, 0.3342, 0.1269], ["N", 0.4424, 0.8947, 0.7092], ["O", 0.9833, 0.1891, 0.4564], ["O", 0.7499, 0.0582, 0.7293], ["Al", 0.3887, 0.1803, 0.8656], ["Al", 0.2709, 0.2176, 0.241], ["O", 0.9826, 0.4352, 0.9075], ["O", 0.6077, 0.4465, 0.6675], ["N", 0.8666, 0.8427, 0.0817], ["Al", 0.8749, 0.5388, 0.4365], ["Al", 0.1133, 0.4785, 0.2648], ["O", 0.3641, 0.6922, 0.3053], ["O", 0.9479, 0.6552, 0.5085], ["N", 0.3053, 0.6563, 0.0899], ["O", 0.2461, 0.6317, 0.515], ["Al", 0.3759, 0.9662, 0.1449], ["O", 0.93, 0.6203, 0.747], ["Al", 0.9555, 0.4603, 0.063], ["Si", 0.765, 0.1986, 0.7046], ["N", 0.8699, 0.3877, 0.3856], ["O", 0.1061, 0.2957, 0.7676], ["Al", 0.3313, 0.4314, 0.419], ["O", 0.4802, 0.2651, 0.5858], ["Al", 0.8324, 0.1585, 0.4642], ["O", 0.9965, 0.5643, 0.3198], ["Al", 0.9644, 0.7199, 0.6473], ["O", 0.7816, 0.2038, 0.3166], ["Al", 0.0237, 0.0383, 0.5409], ["Al", 0.1474, 0.3712, 0.6371], ["O", 0.9187, 0.8576, 0.7068], ["O", 0.2055, 0.1087, 0.3343], ["O", 0.7267, 0.5788, 0.4775], ["O", 0.1635, 0.8725, 0.8375], ["O", 0.1139, 0.7668, 0.1097], ["N", 0.4967, 0.9743, 0.2381], ["N", 0.3201, 0.6597, 0.738], ["Al", 0.2462, 0.9661, 0.9231], ["Al", 0.2408, 0.7567, 0.2236], ["N", 0.5922, 0.764, 0.3529], ["N", 0.892, 0.8068, 0.342], ["Al", 0.5863, 0.9206, 0.3488], ["Al", 0.8055, 0.9406, 0.6494], ["O", 0.1022, 0.5017, 0.1103], ["N", 0.3355, 0.2766, 0.3821], ["N", 0.6608, 0.9231, 0.9042], ["Al", 0.4541, 0.734, 0.7106], ["Si", 0.4243, 0.9402, 0.5688], ["O", 0.0263, 0.9567, 0.2176], ["Al", 0.4152, 0.7485, 0.0152], ["Al", 0.8148, 0.8993, 0.4322], ["Al", 0.1466, 0.1538, 0.0084], ["N", 0.0625, 0.0551, 0.6926], ["O", 0.2587, 0.5015, 0.3007], ["O", 0.9617, 0.9497, 0.9235], ["O", 0.744, 0.8317, 0.5562], ["Si", 0.3559, 0.3064, 0.6489], ["O", 0.1141, 0.7633, 0.643], ["O", 0.7822, 0.1092, 0.9542], ["Al", 0.0018, 0.7084, 0.3658], ["Al", 0.658, 0.0817, 0.8683], ["O", 0.7437, 0.6712, 0.1879], ["Al", 0.1464, 0.9712, 0.3108], ["Al", 0.4919, 0.9266, 0.8613], ["O", 0.5427, 0.9426, 0.4951], ["N", 0.735, 0.9757, 0.3113], ["O", 0.6341, 0.1355, 0.1489], ["Si", 0.2646, 0.5675, 0.6397], ["O", 0.0925, 0.3413, 0.3183], ["N", 0.5497, 0.7585, 0.0935], ["N", 0.2477, 0.12, 0.8748], ["O", 0.1449, 0.7548, 0.3539], ["N", 0.2373, 0.23, 0.6108], ["O", 0.1184, 0.9436, 0.4641], ["O", 0.1928, 0.2422, 0.1159], ["O", 0.1476, 0.0034, 0.0363], ["N", 0.8686, 0.0159, 0.5216], ["Al", 0.1526, 0.6342, 0.0438], ["Al", 0.3736, 0.5646, 0.2054], ["Al", 0.8124, 0.9484, 0.9672], ["O", 0.8558, 0.077, 0.153], ["Al", 0.1914, 0.735, 0.7821], ["N", 0.4098, 0.3088, 0.7881], ["O", 0.5446, 0.5816, 0.2335], ["O", 0.8706, 0.2595, 0.7614], ["O", 0.0386, 0.3937, 0.5381], ["N", 0.5261, 0.6701, 0.566], ["O", 0.9186, 0.6032, 0.0657], ["O", 0.5035, 0.0855, 0.8774], ["Al", 0.663, 0.7197, 0.4944], ["Al", 0.8753, 0.1905, 0.049], ["O", 0.0048, 0.1997, 0.9659], ["Si", 0.5498, 0.4475, 0.269], ["Al", 0.6303, 0.7757, 0.9553], ["Al", 0.1994, 0.7805, 0.5041], ["Al", 0.4865, 0.278, 0.4308], ["Al", 0.9827, 0.2962, 0.8476], ["Si", 0.823, 0.7011, 0.0712], ["Si", 0.8036, 0.3414, 0.2607], ["O", 0.4391, 0.4192, 0.189], ["O", 0.3472, 0.833, 0.5]]}, "run_times": ["r²SCAN and HSE06 on the channel's crystal in our DFT code (8 atoms): 8 s on 16 vCPUs (Intel Xeon).", "melt and quench of the insulator on the channel with PET-MAD, 10 runs (298 atoms): 850 to 2,720 s each on 16 vCPUs (AMD EPYC, Intel Xeon).", "r²SCAN relaxation of the stack in our DFT code, 10 runs (394 atoms): 168 to 288 s each on 16 vCPUs (Intel Xeon).", "melt, quench and vibrations of the glass with PET-MAD, on its energy's gradient, 6 runs (127 atoms): 3,241 to 4,919 s each on 4 vCPUs (AMD EPYC, Intel Xeon).", "r²SCAN relaxation of the glass in our DFT code, 6 runs (127 atoms): 77 to 167 s each on 16 vCPUs (AMD EPYC).", "levels of the glass in our DFT code, once with HSE06 and twice with dielectric-dependent PBE0, 6 runs (127 atoms): 122 to 222 s each on 16 vCPUs (AMD EPYC, Intel Xeon)."]}